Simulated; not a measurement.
{"formula": "Ti3Mn3Ge2Si", "space_group": "P-62m", "property": "magnetic ordering temperature, exchange couplings and magnons", "method": {"name": "r²SCAN linear response, with a classical Monte Carlo", "program": "The DFT code and UppASD 6.0.2"}, "notes": ["These values belong to the calculated collinear order, which may well not be the real one, and another order would have others.", "The spins are turned slightly, with all the electrons free to relax, and the energy is mapped on E = −Σ J e·e over pairs of unit vectors, so a positive J favours parallel spins.", "The model leaves out anisotropy, which can hold a collinear order against a small gain.", "The Curie–Weiss temperature is much rougher than an ordering temperature, and can have the wrong sign where couplings compete.", "A coupling's neighbours are the number of such pairs that an atom of its first site has, on average.", "The remaining notes are on the crystal's structure and ground state.", "r²SCAN can give a metal moments that are too large, or that the real one lacks, and can choose the wrong order.", "r²SCAN's large moments on Mn made several metals' volumes over 5% too large in our tests."], "caution": "Some of these results are doubtful; see the notes after them.", "values": {"curie_temperature_K": null, "mean_field_temperature_K": null, "curie_weiss_temperature_K": 589, "model_keeps_the_order": false, "magnon_bandwidth_meV": null, "mean_spins_with_what_they_induce_μB": {"Mn": 2.55}, "chief_couplings": [{"pair": "Mn–Mn", "distance_Å": 2.79, "neighbours": 2, "J_meV": -15.0}, {"pair": "Mn–Mn", "distance_Å": 3.6, "neighbours": 2, "J_meV": 76.2}, {"pair": "Mn–Mn", "distance_Å": 4.36, "neighbours": 4, "J_meV": 5.7}, {"pair": "Mn–Mn", "distance_Å": 4.55, "neighbours": 4, "J_meV": -18.0}, {"pair": "Mn–Mn", "distance_Å": 5.65, "neighbours": 8, "J_meV": 7.3}, {"pair": "Mn–Mn", "distance_Å": 6.55, "neighbours": 2, "J_meV": -5.9}, {"pair": "Mn–Mn", "distance_Å": 6.55, "neighbours": 4, "J_meV": -0.9}]}, "structure": {"cell": {"a": 6.546, "c": 3.599}, "sites": [["Ti", "3f", 0.41, 0, 0], ["Mn", "3g", 0.7542, 0, 0.5], ["Ge", "2d", "1/3", "2/3", 0.5], ["Si", "1a", 0, 0, 0]], "relaxed_in": "r²SCAN", "starting_structure": "a calculated one from the Open Quantum Materials Database"}, "ground_state": {"method": "r²SCAN", "program": "dft", "energy_above_hull_meV_per_atom": 0, "magnetic_order": "ferrimagnetic"}, "notes_on_the_results": {"notes": ["In this calculation it is a metal. The moment on Ti (0.63 μB) counts as induced, and not as a spin. Induced moments are by Hirshfeld's partitioning.", "All of one atom's couplings add up to: Mn +152 meV. The model fades them out between 12 and 24 Å, and each sum is of the faded ones, though the chief couplings are given whole.", "Cooled in UppASD, the model ends in a spiral or canted state, 43 meV per spin below this order. That gain is 35.9% of the cooled state's energy. In that state the Mn–Mn pairs at 2.79 Å that are parallel in this order have a mean cosine of −0.50, and the Mn–Mn pairs at 4.55 Å that are parallel in this order have a mean cosine of −0.50.", "In a classical Monte Carlo (UppASD) the cooled state orders at 439 K, against 919 K in mean field. Since that state isn't the collinear order that was calculated, neither of its temperatures is given as a value. Couplings from small turns may not hold so far from the calculated order, so they suggest only that turning some spins would lower it.", "The response is on a k-mesh of 896 points, with a smearing of 0.1 eV.", "A metal's distant couplings converge slowly. In our test on 142 metals of up to 16 atoms, by the force theorem, a k-mesh 1.5 times as fine, with the couplings faded out by 36 Å, changed the mean-field temperature by a median 1%. It changed those stiffnesses and magnon speeds that we would give as values by a median 3%, and one in ten by over 14%, and it reversed the order's stability against small turns in 9 of the metals."]}, "run_times": {"this_property": ["r²SCAN single point (9 atoms, 128 k-points, spin-polarised, light settings): 11 s on 4 vCPUs (AMD EPYC).", "r²SCAN single point with exchange couplings (9 atoms, 896 k-points, spin-polarised): 15 min on 16 vCPUs (Intel Xeon).", "UppASD, classical Heisenberg Monte Carlo temperature scan with the model's ground state (3 spins and 1,953 couplings per cell, supercells of some thousands of spins): 11 min on 4 vCPUs (AMD EPYC).", "Together these used 4.8 vCPU-hours."]}}